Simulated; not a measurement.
{"formula": "SrPtAuGa2", "space_group": "P4/nmm", "property": "Mössbauer parameters", "of": {"nucleus": "197Au"}, "method": {"name": "r²SCAN", "program": "dft", "known_error": "Those of linear gold(I) were 11 to 38% too small, and those of square-planar gold(III) up to 1.9 mm/s off, most of all where the measured one is near zero."}, "notes": ["Spin–orbit coupling is left out, which can move the gradients at and beside Pt and Au. In our tests it moved some heavy elements' by next to nothing, and Bi's in Bi₂Se₃ by over half.", "The line was fitted to shifts from −1.47 to +2.45 mm/s, so one outside that range may be further off."], "structure": {"origin_choice": 2, "cell": {"a": 4.503, "c": 10.157}, "sites": [["Sr", "2c", 0.25, 0.25, 0.2524], ["Pt", "2c", 0.25, 0.25, 0.6208], ["Au", "2a", 0.75, 0.25, 0], ["Ga", "2b", 0.75, 0.25, 0.5], ["Ga", "2c", 0.25, 0.25, 0.8654]], "relaxed_in": "r²SCAN", "starting_structure": "a calculated one from the Open Quantum Materials Database"}, "values": {"sites": {"Au": {"isomer_shift_mm_per_s": null, "quadrupole_splitting_mm_per_s": 1.19, "Vzz_1e21_V_per_m2": 11.2, "asymmetry": 0, "Vzz_axis": "along c"}}}, "ground_state": {"method": "r²SCAN", "program": "dft", "energy_above_hull_meV_per_atom": 0, "magnetic_order": "none"}, "notes_on_the_results": {"notes": ["The parameters are for atoms at rest. Velocities are for the γ ray of 77.3 keV. The splitting has the sign of eQVzz, for the ground level's tabulated quadrupole moment Q of +547 mb (Stone, IAEA, INDC(NDS)-0833, 2021).", "At Au the isomer shift comes out as +3.94 mm/s.", "By Löwdin's projections in the DFT code, Au's d orbitals hold 9.61 electrons, and dxy + dx²−y² − (dxz + dyz)/2 − dz² is 0.00, with z along the axis of Vzz. These counts move charge from anions to cations, so they compare only between sites with like neighbours, and to about 0.03 electron. A positive imbalance makes Vzz more positive, but uneven p orbitals, which aren't counted, often outweigh it.", "The isomer shift is against a source in Pt, from the density at the nucleus by a straight line that is fitted to the measured shifts of 12 sites. It misses those by nearly a fifth of their range, so the shift isn't given as a value."]}, "run_times": {"this_property": ["r²SCAN single point with electric field gradients (10 atoms, 1,960 k-points): 2.6 min on 4 vCPUs (Intel Xeon).", "r²SCAN single point with electric field gradients on a coarser k-mesh as a check (10 atoms, 968 k-points): 74 s on 4 vCPUs (Intel Xeon).", "r²SCAN single point (10 atoms, 432 k-points): 32 s on 4 vCPUs (AMD EPYC).", "Together these used 18 vCPU-minutes."]}}